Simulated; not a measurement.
{"formula": "Y2AuGa3", "space_group": "Fmmm", "property": "electric field gradients and quadrupole couplings", "method": {"name": "r²SCAN", "program": "dft", "known_error": "These runs use's own PAW data, which differ from the ground state's."}, "notes": ["The gradients are for atoms at rest. Vzz is the tensor's principal value of largest size. A coupling is the size of eQVzz/h, for the isotope's tabulated quadrupole moment Q (Stone, IAEA, INDC(NDS)-0833, 2021). A site's number counts its element's sites in the structure's order.", "Spin–orbit coupling is left out, which can move the gradients at and beside Au. In our tests it moved some heavy elements' by next to nothing, and Bi's in Bi₂Se₃ by over half."], "caution": "Some of these results are doubtful; see the notes after them.", "structure": {"cell": {"a": 7.566, "b": 8.719, "c": 15.135}, "sites": [["Y", "8f", 0.25, 0.25, 0.25], ["Y", "8g", 0.2427, 0, 0], ["Au", "8i", 0, 0, 0.1686], ["Ga", "8i", 0, 0, 0.337], ["Ga", "16m", 0, 0.2463, 0.4178]], "relaxed_in": "r²SCAN", "starting_structure": "a calculated one from the Alexandria database"}, "values": {"sites": {"Y1": {"Vzz_1e21_V_per_m2": 1.13, "asymmetry": 0.6}, "Y2": {"Vzz_1e21_V_per_m2": 0.81, "asymmetry": 0.06}, "Au": {"Vzz_1e21_V_per_m2": 35.4, "asymmetry": 0.04, "Vzz_axis": "along a", "isotope": "197Au", "quadrupole_coupling_size_MHz": 469, "highest_NQR_line_MHz": 234}, "Ga1": {"Vzz_1e21_V_per_m2": 5.07, "asymmetry": 0.38, "isotope": "69Ga", "quadrupole_coupling_size_MHz": 21.0, "highest_NQR_line_MHz": 10.7}, "Ga2": {"Vzz_1e21_V_per_m2": 5.74, "asymmetry": 0.31, "isotope": "69Ga", "quadrupole_coupling_size_MHz": 23.7, "highest_NQR_line_MHz": 12.1}}}, "ground_state": {"method": "r²SCAN", "program": "dft", "energy_above_hull_meV_per_atom": 29, "magnetic_order": "none"}, "notes_on_the_results": {"notes": ["By Löwdin's projections in the DFT code, Au's d orbitals hold 9.54 electrons, and dxy + dx²−y² − (dxz + dyz)/2 − dz² is −0.08, with z along the axis of Vzz. These counts move charge from anions to cations, so they compare only between sites with like neighbours, and to about 0.03 electron. A positive imbalance makes Vzz more positive, but uneven p orbitals, which aren't counted, often outweigh it.", "The gradient at Au is less sure than the known error says. Those of linear gold(I) were 11 to 38% too small, and those of square-planar gold(III) up to 1.9 mm/s off, most of all where the measured one is near zero.", "At Y1, Y2, Ga1 and Ga2, a coarser mesh of k-points may change the gradient by up to a quarter, or by 0.04 × 10²¹ V/m² where it is small."]}, "run_times": {"this_property": ["r²SCAN single point with electric field gradients (12 atoms, 720 k-points): 1.8 min on 4 vCPUs (Intel Xeon).", "r²SCAN single point with electric field gradients on a coarser k-mesh as a check (12 atoms, 400 k-points): 42 s on 4 vCPUs (Intel Xeon).", "r²SCAN single point (12 atoms, 400 k-points): 15 s on 16 vCPUs (Intel Xeon).", "Together these used 14 vCPU-minutes."]}}